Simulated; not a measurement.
{"formula": "CrSO4·3H2O", "space_group": "Cc", "property": "infrared spectrum", "method": {"name": "r²SCAN+U (U = 1 eV on Cr), from the harmonic vibrations at Γ and the Born charges, with those charges from Berry phases, and with the electronic permittivity in HSE06", "program": "dft", "known_error": "In our tests of r²SCAN on 200 measured infrared and Raman lines of 41 crystals, half of the frequencies were within 1.6% and nine in ten within 7%, soft ones worst, but no intensity was compared with a measurement; none of those tests was on a magnet."}, "notes": ["In our tests HSE06's electronic permittivity was 5% below the measured one in MnO, and 7 to 25% below PBEsol+U's in four oxides.", "By symmetry, the optical modes are 43A′ + 44A″, seen in both Raman and infrared spectra.", "Only a few kinds of bond are examined in naming a mode's motion, so it may also stretch others.", "The lines are at their harmonic, transverse frequencies. Stability away from Γ wasn't calculated. Intensities are areas, averaged over directions and for a mole of the formula as it's written. A relative one has the largest as 100. Brackets give the direction of the field that is absorbed. Only the main shares of the kinetic energy are given.", "Harmonic stretches of bonds to H lie several per cent above the real ones.", "The remaining notes are on the crystal's structure and ground state.", "In our tests on oxides, the gap in r²SCAN with a U missed measured ones by 0.5 eV on average, and was about as often too wide as too narrow.", "r²SCAN+U can choose the wrong magnetic order, or give one to a crystal that really has none."], "values": {"infrared_active_lines": 87, "strongest_line_cm-1": 3298, "its_intensity_km_per_mol": 3841, "total_intensity_km_per_mol": 15684, "highest_polar_longitudinal_frequency_cm-1": 3605, "lines": [{"frequency_cm-1": 69, "symmetry": "A″ (∥ b)", "relative_intensity": 0, "raman_active": true, "kinetic_energy": "O 61%, Cr 21%, S 16%"}, {"frequency_cm-1": 70, "symmetry": "A′ (⊥ b)", "relative_intensity": 0, "raman_active": true, "kinetic_energy": "O 79%"}, {"frequency_cm-1": 80, "symmetry": "A″ (∥ b)", "relative_intensity": 0, "raman_active": true, "kinetic_energy": "O 61%, Cr 27%"}, {"frequency_cm-1": 87, "symmetry": "A′ (⊥ b)", "relative_intensity": 0, "raman_active": true, "kinetic_energy": "O 77%, Cr 17%"}, {"frequency_cm-1": 89, "symmetry": "A″ (∥ b)", "relative_intensity": 0, "raman_active": true, "kinetic_energy": "O 72%, Cr 23%"}, {"frequency_cm-1": 103, "symmetry": "A″ (∥ b)", "relative_intensity": 0, "raman_active": true, "kinetic_energy": "O 71%, S 16%"}, {"frequency_cm-1": 109, "symmetry": "A′ (⊥ b)", "relative_intensity": 0, "raman_active": true, "kinetic_energy": "O 73%, Cr 24%"}, {"frequency_cm-1": 120, "symmetry": "A′ (⊥ b)", "relative_intensity": 0, "raman_active": true, "kinetic_energy": "O 76%"}, {"frequency_cm-1": 130, "symmetry": "A″ (∥ b)", "relative_intensity": 0, "raman_active": true, "kinetic_energy": "O 76%"}, {"frequency_cm-1": 134, "symmetry": "A′ (⊥ b)", "relative_intensity": 0, "raman_active": true, "kinetic_energy": "O 72%, Cr 15%"}, {"frequency_cm-1": 140, "symmetry": "A″ (∥ b)", "relative_intensity": 0, "raman_active": true, "kinetic_energy": "O 81%", "motion": "turns SO₄ groups"}, {"frequency_cm-1": 143, "symmetry": "A′ (⊥ b)", "relative_intensity": 0, "raman_active": true, "kinetic_energy": "O 58%, Cr 33%"}, {"frequency_cm-1": 155, "symmetry": "A″ (∥ b)", "relative_intensity": 1, "raman_active": true, "kinetic_energy": "O 61%, Cr 33%"}, {"frequency_cm-1": 156, "symmetry": "A′ (⊥ b)", "relative_intensity": 0, "raman_active": true, "kinetic_energy": "O 79%"}, {"frequency_cm-1": 165, "symmetry": "A″ (∥ b)", "relative_intensity": 0, "raman_active": true, "kinetic_energy": "O 85%"}, {"frequency_cm-1": 183, "symmetry": "A′ (⊥ b)", "relative_intensity": 2, "raman_active": true, "kinetic_energy": "O 68%, Cr 20%"}, {"frequency_cm-1": 186, "symmetry": "A″ (∥ b)", "relative_intensity": 0, "raman_active": true, "kinetic_energy": "O 76%, Cr 15%", "motion": "shifts H₂O groups"}, {"frequency_cm-1": 209, "symmetry": "A′ (⊥ b)", "relative_intensity": 0, "raman_active": true, "kinetic_energy": "O 84%", "motion": "shifts H₂O groups"}, {"frequency_cm-1": 211, "symmetry": "A″ (∥ b)", "relative_intensity": 0, "raman_active": true, "kinetic_energy": "O 77%", "motion": "shifts H₂O groups"}, {"frequency_cm-1": 215, "symmetry": "A′ (⊥ b)", "relative_intensity": 0, "raman_active": true, "kinetic_energy": "O 82%", "motion": "shifts H₂O groups"}, {"frequency_cm-1": 230, "symmetry": "A″ (∥ b)", "relative_intensity": 0, "raman_active": true, "kinetic_energy": "O 82%", "motion": "shifts H₂O groups"}, {"frequency_cm-1": 251, "symmetry": "A′ (⊥ b)", "relative_intensity": 0, "raman_active": true, "kinetic_energy": "O 75%", "motion": "shifts H₂O groups"}, {"frequency_cm-1": 252, "symmetry": "A″ (∥ b)", "relative_intensity": 0, "raman_active": true, "kinetic_energy": "O 71%, Cr 16%"}, {"frequency_cm-1": 258, "symmetry": "A″ (∥ b)", "relative_intensity": 0, "raman_active": true, "kinetic_energy": "O 85%", "motion": "shifts H₂O groups"}, {"frequency_cm-1": 274, "symmetry": "A′ (⊥ b)", "relative_intensity": 5, "raman_active": true, "kinetic_energy": "O 76%"}, {"frequency_cm-1": 279, "symmetry": "A′ (⊥ b)", "relative_intensity": 0, "raman_active": true, "kinetic_energy": "O 83%", "motion": "shifts H₂O groups"}, {"frequency_cm-1": 282, "symmetry": "A″ (∥ b)", "relative_intensity": 0, "raman_active": true, "kinetic_energy": "O 77%", "motion": "shifts H₂O groups"}, {"frequency_cm-1": 401, "symmetry": "A″ (∥ b)", "relative_intensity": 0, "raman_active": true, "kinetic_energy": "O 89%", "motion": "shifts H₂O groups"}, {"frequency_cm-1": 405, "symmetry": "A′ (⊥ b)", "relative_intensity": 0, "raman_active": true, "kinetic_energy": "O 82%", "motion": "shifts H₂O groups"}, {"frequency_cm-1": 420, "symmetry": "A′ (⊥ b)", "relative_intensity": 0, "raman_active": true, "kinetic_energy": "O 96%", "motion": "bends SO₄ groups"}, {"frequency_cm-1": 420, "symmetry": "A″ (∥ b)", "relative_intensity": 0, "raman_active": true, "kinetic_energy": "O 87%", "motion": "shifts H₂O groups"}, {"frequency_cm-1": 430, "symmetry": "A′ (⊥ b)", "relative_intensity": 0, "raman_active": true, "kinetic_energy": "O 75%, Cr 17%", "motion": "shifts H₂O groups"}, {"frequency_cm-1": 435, "symmetry": "A″ (∥ b)", "relative_intensity": 0, "raman_active": true, "kinetic_energy": "O 82%"}, {"frequency_cm-1": 474, "symmetry": "A′ (⊥ b)", "relative_intensity": 0, "raman_active": true, "kinetic_energy": "O 62%, Cr 30%", "motion": "shifts H₂O groups"}, {"frequency_cm-1": 474, "symmetry": "A″ (∥ b)", "relative_intensity": 0, "raman_active": true, "kinetic_energy": "O 65%, Cr 26%", "motion": "stretches Cr–O"}, {"frequency_cm-1": 477, "symmetry": "A′ (⊥ b)", "relative_intensity": 0, "raman_active": true, "kinetic_energy": "O 88%", "motion": "bends SO₄ groups"}, {"frequency_cm-1": 493, "symmetry": "A″ (∥ b)", "relative_intensity": 0, "raman_active": true, "kinetic_energy": "O 73%, H 17%", "motion": "bends SO₄ groups"}, {"frequency_cm-1": 536, "symmetry": "A″ (∥ b)", "relative_intensity": 1, "raman_active": true, "kinetic_energy": "H 78%, O 17%", "motion": "turns H₂O groups"}, {"frequency_cm-1": 557, "symmetry": "A′ (⊥ b)", "relative_intensity": 0, "raman_active": true, "kinetic_energy": "H 72%, O 22%", "motion": "turns H₂O groups"}, {"frequency_cm-1": 572, "symmetry": "A′ (⊥ b)", "relative_intensity": 1, "raman_active": true, "kinetic_energy": "H 81%, O 15%", "motion": "turns H₂O groups"}, {"frequency_cm-1": 578, "symmetry": "A″ (∥ b)", "relative_intensity": 0, "raman_active": true, "kinetic_energy": "O 67%, S 24%", "motion": "bends SO₄ groups"}, {"frequency_cm-1": 583, "symmetry": "A′ (⊥ b)", "relative_intensity": 5, "raman_active": true, "kinetic_energy": "O 60%, S 20%, H 20%", "motion": "bends SO₄ groups"}, {"frequency_cm-1": 592, "symmetry": "A″ (∥ b)", "relative_intensity": 0, "raman_active": true, "kinetic_energy": "H 58%, O 34%", "motion": "turns H₂O groups"}, {"frequency_cm-1": 605, "symmetry": "A′ (⊥ b)", "relative_intensity": 3, "raman_active": true, "kinetic_energy": "O 61%, H 24%, S 15%", "motion": "bends SO₄ groups"}, {"frequency_cm-1": 606, "symmetry": "A″ (∥ b)", "relative_intensity": 4, "raman_active": true, "kinetic_energy": "O 55%, H 30%", "motion": "bends SO₄ groups"}, {"frequency_cm-1": 629, "symmetry": "A′ (⊥ b)", "relative_intensity": 2, "raman_active": true, "kinetic_energy": "O 61%, S 23%", "motion": "bends SO₄ groups"}, {"frequency_cm-1": 643, "symmetry": "A″ (∥ b)", "relative_intensity": 0, "raman_active": true, "kinetic_energy": "O 61%, H 20%, S 18%", "motion": "bends SO₄ groups"}, {"frequency_cm-1": 676, "symmetry": "A′ (⊥ b)", "relative_intensity": 8, "raman_active": true, "kinetic_energy": "H 79%, O 19%", "motion": "turns H₂O groups"}, {"frequency_cm-1": 707, "symmetry": "A″ (∥ b)", "relative_intensity": 5, "raman_active": true, "kinetic_energy": "H 82%, O 16%", "motion": "turns H₂O groups"}, {"frequency_cm-1": 725, "symmetry": "A″ (∥ b)", "relative_intensity": 9, "raman_active": true, "kinetic_energy": "H 90%", "motion": "turns H₂O groups"}, {"frequency_cm-1": 737, "symmetry": "A′ (⊥ b)", "relative_intensity": 0, "raman_active": true, "kinetic_energy": "H 85%", "motion": "turns H₂O groups"}, {"frequency_cm-1": 766, "symmetry": "A″ (∥ b)", "relative_intensity": 0, "raman_active": true, "kinetic_energy": "H 89%", "motion": "turns H₂O groups"}, {"frequency_cm-1": 778, "symmetry": "A′ (⊥ b)", "relative_intensity": 0, "raman_active": true, "kinetic_energy": "H 88%", "motion": "turns H₂O groups"}, {"frequency_cm-1": 787, "symmetry": "A′ (⊥ b)", "relative_intensity": 9, "raman_active": true, "kinetic_energy": "H 92%", "motion": "turns H₂O groups"}, {"frequency_cm-1": 817, "symmetry": "A″ (∥ b)", "relative_intensity": 0, "raman_active": true, "kinetic_energy": "H 92%", "motion": "turns H₂O groups"}, {"frequency_cm-1": 835, "symmetry": "A′ (⊥ b)", "relative_intensity": 0, "raman_active": true, "kinetic_energy": "H 94%", "motion": "turns H₂O groups"}, {"frequency_cm-1": 841, "symmetry": "A″ (∥ b)", "relative_intensity": 0, "raman_active": true, "kinetic_energy": "H 91%", "motion": "turns H₂O groups"}, {"frequency_cm-1": 889, "symmetry": "A″ (∥ b)", "relative_intensity": 1, "raman_active": true, "kinetic_energy": "H 90%", "motion": "turns H₂O groups"}, {"frequency_cm-1": 904, "symmetry": "A′ (⊥ b)", "relative_intensity": 4, "raman_active": true, "kinetic_energy": "H 89%", "motion": "turns H₂O groups"}, {"frequency_cm-1": 957, "symmetry": "A″ (∥ b)", "relative_intensity": 0, "raman_active": true, "kinetic_energy": "H 92%", "motion": "turns H₂O groups"}, {"frequency_cm-1": 958, "symmetry": "A′ (⊥ b)", "relative_intensity": 6, "raman_active": true, "kinetic_energy": "H 91%", "motion": "turns H₂O groups"}, {"frequency_cm-1": 991, "symmetry": "A″ (∥ b)", "relative_intensity": 0, "raman_active": true, "kinetic_energy": "O 99%", "motion": "stretches S–O symmetrically"}, {"frequency_cm-1": 993, "symmetry": "A′ (⊥ b)", "relative_intensity": 0, "raman_active": true, "kinetic_energy": "O 97%", "motion": "stretches S–O symmetrically"}, {"frequency_cm-1": 1054, "symmetry": "A′ (⊥ b)", "relative_intensity": 25, "raman_active": true, "kinetic_energy": "O 54%, S 41%", "motion": "stretches S–O antisymmetrically"}, {"frequency_cm-1": 1078, "symmetry": "A″ (∥ b)", "relative_intensity": 3, "raman_active": true, "kinetic_energy": "O 54%, S 41%", "motion": "stretches S–O antisymmetrically"}, {"frequency_cm-1": 1115, "symmetry": "A″ (∥ b)", "relative_intensity": 12, "raman_active": true, "kinetic_energy": "O 54%, S 45%", "motion": "stretches S–O antisymmetrically"}, {"frequency_cm-1": 1117, "symmetry": "A′ (⊥ b)", "relative_intensity": 18, "raman_active": true, "kinetic_energy": "O 52%, S 44%", "motion": "stretches S–O antisymmetrically"}, {"frequency_cm-1": 1127, "symmetry": "A″ (∥ b)", "relative_intensity": 5, "raman_active": true, "kinetic_energy": "O 51%, S 44%", "motion": "stretches S–O antisymmetrically"}, {"frequency_cm-1": 1133, "symmetry": "A′ (⊥ b)", "relative_intensity": 4, "raman_active": true, "kinetic_energy": "O 53%, S 44%", "motion": "stretches S–O antisymmetrically"}, {"frequency_cm-1": 1623, "symmetry": "A′ (⊥ b)", "relative_intensity": 2, "raman_active": true, "kinetic_energy": "H 93%", "motion": "bends H₂O groups"}, {"frequency_cm-1": 1626, "symmetry": "A″ (∥ b)", "relative_intensity": 0, "raman_active": true, "kinetic_energy": "H 94%", "motion": "bends H₂O groups"}, {"frequency_cm-1": 1657, "symmetry": "A″ (∥ b)", "relative_intensity": 0, "raman_active": true, "kinetic_energy": "H 94%", "motion": "bends H₂O groups"}, {"frequency_cm-1": 1660, "symmetry": "A′ (⊥ b)", "relative_intensity": 4, "raman_active": true, "kinetic_energy": "H 93%", "motion": "bends H₂O groups"}, {"frequency_cm-1": 1664, "symmetry": "A′ (⊥ b)", "relative_intensity": 0, "raman_active": true, "kinetic_energy": "H 94%", "motion": "bends H₂O groups"}, {"frequency_cm-1": 1679, "symmetry": "A″ (∥ b)", "relative_intensity": 0, "raman_active": true, "kinetic_energy": "H 93%", "motion": "bends H₂O groups"}, {"frequency_cm-1": 3139, "symmetry": "A′ (⊥ b)", "relative_intensity": 22, "raman_active": true, "kinetic_energy": "H 93%", "motion": "stretches O–H"}, {"frequency_cm-1": 3170, "symmetry": "A″ (∥ b)", "relative_intensity": 38, "raman_active": true, "kinetic_energy": "H 94%", "motion": "stretches O–H"}, {"frequency_cm-1": 3298, "symmetry": "A′ (⊥ b)", "relative_intensity": 100, "raman_active": true, "kinetic_energy": "H 94%", "motion": "stretches O–H"}, {"frequency_cm-1": 3303, "symmetry": "A″ (∥ b)", "relative_intensity": 2, "raman_active": true, "kinetic_energy": "H 93%", "motion": "stretches O–H"}, {"frequency_cm-1": 3305, "symmetry": "A′ (⊥ b)", "relative_intensity": 10, "raman_active": true, "kinetic_energy": "H 94%", "motion": "stretches O–H"}, {"frequency_cm-1": 3310, "symmetry": "A″ (∥ b)", "relative_intensity": 2, "raman_active": true, "kinetic_energy": "H 94%", "motion": "stretches O–H"}, {"frequency_cm-1": 3330, "symmetry": "A′ (⊥ b)", "relative_intensity": 22, "raman_active": true, "kinetic_energy": "H 95%", "motion": "stretches O–H"}, {"frequency_cm-1": 3371, "symmetry": "A″ (∥ b)", "relative_intensity": 0, "raman_active": true, "kinetic_energy": "H 94%", "motion": "stretches O–H"}, {"frequency_cm-1": 3477, "symmetry": "A′ (⊥ b)", "relative_intensity": 31, "raman_active": true, "kinetic_energy": "H 94%", "motion": "stretches O–H"}, {"frequency_cm-1": 3482, "symmetry": "A″ (∥ b)", "relative_intensity": 1, "raman_active": true, "kinetic_energy": "H 94%", "motion": "stretches O–H"}, {"frequency_cm-1": 3584, "symmetry": "A′ (⊥ b)", "relative_intensity": 5, "raman_active": true, "kinetic_energy": "H 94%", "motion": "stretches O–H"}, {"frequency_cm-1": 3590, "symmetry": "A″ (∥ b)", "relative_intensity": 17, "raman_active": true, "kinetic_energy": "H 94%", "motion": "stretches O–H"}]}, "structure": {"cell": {"a": 5.629, "b": 13.271, "c": 7.485, "beta": 95.21}, "sites": [["Cr", "4a", 0, 0.134, 0], ["H", "4a", 0.0863, 0.1051, 0.3567], ["H", "4a", 0.0501, 0.3349, 0.5352], ["H", "4a", 0.1855, 0.3092, 0.7253], ["H", "4a", 0.2341, 0.1977, 0.2926], ["H", "4a", 0.3654, 0.0812, 0.7924], ["H", "4a", 0.3894, 0.0252, 0.9793], ["S", "4a", 0.2387, 0.3832, 0.0808], ["O", "4a", 0.021, 0.4406, 0.1118], ["O", "4a", 0.1685, 0.1321, 0.2562], ["O", "4a", 0.1829, 0.3005, 0.9518], ["O", "4a", 0.1996, 0.3091, 0.595], ["O", "4a", 0.3207, 0.0859, 0.9165], ["O", "4a", 0.3313, 0.3351, 0.2544], ["O", "4a", 0.4208, 0.4506, 0.0158]], "relaxed_in": "r²SCAN+U (U = 1 eV on Cr)", "starting_structure": "a measured one from the Crystallography Open Database"}, "ground_state": {"method": "r²SCAN+U", "program": "dft", "energy_above_hull_meV_per_atom": 62, "magnetic_order": "antiferromagnetic"}, "notes_on_the_results": {"notes": ["The Born charges, as means over directions and each element's atoms, are 2.17 for Cr, 0.65 for H, 3.69 for S and −1.39 for O. A line's dipole needn't follow from the mean Born charges, since their principal values run from 0.25 to 1.55 for H and from −2.89 to −0.72 for O."]}, "run_times": {"this_property": ["r²SCAN+U finite-difference Γ-point phonons with their ground state (60 atoms, 24 k-points, spin-polarised): 56 min on 16 vCPUs (Intel Xeon).", "r²SCAN+U single point with Berry-phase polarisation, 91 runs (60 atoms, 60 k-points, spin-polarised): 43 s to 3.0 min each on 16 vCPUs, summing to 2.7 h.", "HSE06 single point (60 atoms, 8 k-points, spin-polarised): 6.0 min on 16 vCPUs (Intel Xeon).", "HSE06 DFPT permittivity and Born charges with their ground state (60 atoms, 8 k-points, further k-points of its own for the field's response, spin-polarised): 12 min on 32 vCPUs (Intel Xeon).", "Together these used 66 vCPU-hours."]}}